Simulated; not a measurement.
{"material": "amorphous Ga₀.₉Sn₀.₁O₁.₅₅ on GaN", "family": "amorphous insulators on GaN and silicon carbide", "design": {"channel": "GaN", "host": "Ga", "guest": "Sn", "share": 0.1, "nitrogen": 0}, "what": "one periodic stack of amorphous Ga₀.₉Sn₀.₁O₁.₅₅ and GaN(0001), with two interfaces", "formula": "Ga166Sn5H18N120O88", "method": "Quenched from the melt with the learned potential PET-MAD, and partly relaxed in r²SCAN with the channel's inner planes held. The barriers use this stack's line-up, HSE06 edges for the channel, and dielectric-dependent PBE0 edges for the vibrating glass. The channel is two mirrored halves, whose backs are capped with hydrogen and face each other across a gap.", "check_against_measurements": {"summary": "Barriers for holes were compared with 18 photoemission values from three groups, mostly of simple oxides on GaN. A change of insulator within one group's values was 0.63 eV off, against 1.03 eV for predicting no change, but among the metal oxides alone it was hardly better than predicting no change. Barriers for electrons failed the same check (1.6 eV off, no better than no change), and oxynitrides, the interface's own dipole and the other properties are unchecked.", "properties": {"barrier for holes": {"bar": "missed, with an error in a change of 0.63 eV, where 0.5 was allowed and predicting no change gives 1.03", "least_change_taken_as_resolved": "0.65 eV"}}, "failed": {"barrier for electrons": "an error in a change of 1.63 eV, against a bar of 0.50 and 1.60 for predicting no change"}}, "known_limit": "Against 12 measured cases on GaN and SiC, ten of this method's conduction edges were within about 0.8 eV, as often high as low. MgO's was about 3 eV too low, and that of an oxide of Al and Ti 1.5 eV too high. So a change in the barrier for electrons between insulators was no better than predicting none.", "caveats": ["By our own rule, a cell is partly crystallised if its cations' strongest Bragg peak is over half a perfect crystal's. Glassy ones have 0.15 to 0.4 of it, and some lie between.", "The hybrid's gaps of these glasses can miss those of real films by about 2 eV either way. Silica's is 9.9 eV against a measured 8.9 (Afanas'ev and Stesmans, 2000), and MgO's barriers on GaN are 2.3 eV for holes and 0.1 for electrons, against a measured 1.2 and 2.8 (Supardan and colleagues, 2019)."], "against_photoemission": "This very pair wasn't compared. In the check's Ga₂O₃ on GaN, the insulator's conduction edge over the channel's valence edge is 0.38 eV below one group's measured value, and the barrier for holes is within 0.1 eV of one group's measured value. This design may miss by another amount.", "quench_ps": 13.8, "partly_crystallised": false, "strongest_bragg_peak_of_the_cations": 0.218, "barriers_ev": {"electrons": -0.49, "holes": 1.674}, "r2scan_gap_at_one_k_point_ev": 2.157, "largest_force_left_ev_angstrom": 0.089, "structure_from_learned_potential": {"lattice_angstrom": [[9.567, 5.524, 0.0], [-9.567, 5.524, 0.0], [0.0, 0.0, 48.244]], "sites_fractional": [["Ga", 0.0018, 0.5001, 0.5806], ["Ga", 0.1682, 0.8347, 0.5822], ["Ga", 0.0015, 0.998, 0.582], ["Ga", 0.1648, 0.3335, 0.5826], ["Ga", 0.3394, 0.6678, 0.5808], ["Ga", 0.3403, 0.168, 0.5831], ["Ga", 0.5014, 0.4968, 0.5814], ["Ga", 0.6744, 0.8384, 0.5824], ["Ga", 0.498, 0.998, 0.5818], ["Ga", 0.6742, 0.3366, 0.5797], ["Ga", 0.8382, 0.6679, 0.5815], ["Ga", 0.835, 0.1632, 0.5799], ["N", 0.1718, 0.6684, 0.569], ["N", 0.3346, 0.0014, 0.5682], ["N", 0.1715, 0.1687, 0.5705], ["N", 0.3338, 0.4973, 0.5685], ["N", 0.5055, 0.8349, 0.5682], ["N", 0.5032, 0.3327, 0.5679], ["N", 0.6675, 0.6669, 0.5698], ["N", 0.8372, 0.9983, 0.5671], ["N", 0.6665, 0.1642, 0.5686], ["N", 0.8379, 0.503, 0.5667], ["N", 0.0028, 0.8339, 0.5676], ["N", 0.0019, 0.3328, 0.5674], ["Ga", 0.1673, 0.6674, 0.5281], ["Ga", 0.3333, 0.0003, 0.528], ["Ga", 0.1674, 0.1669, 0.5289], ["Ga", 0.333, 0.4992, 0.528], ["Ga", 0.5012, 0.8339, 0.5279], ["Ga", 0.4998, 0.3328, 0.5277], ["Ga", 0.667, 0.667, 0.5285], ["Ga", 0.8338, 0.9992, 0.5274], ["Ga", 0.6663, 0.1659, 0.5279], ["Ga", 0.8341, 0.5009, 0.5272], ["Ga", 0.0004, 0.8335, 0.5278], ["Ga", 0.0006, 0.3334, 0.5275], ["N", 0.0, 0.5, 0.5145], ["N", 0.1667, 0.8333, 0.5145], ["N", 0.0, 0.0, 0.5145], ["N", 0.1667, 0.3333, 0.5145], ["N", 0.3333, 0.6667, 0.5145], ["N", 0.3333, 0.1667, 0.5145], ["N", 0.5, 0.5, 0.5145], ["N", 0.6667, 0.8333, 0.5145], ["N", 0.5, 0.0, 0.5145], ["N", 0.6667, 0.3333, 0.5145], ["N", 0.8333, 0.6667, 0.5145], ["N", 0.8333, 0.1667, 0.5145], ["Ga", 0.0, 0.5, 0.4739], ["Ga", 0.1667, 0.8333, 0.4739], ["Ga", 0.0, 0.0, 0.4739], ["Ga", 0.1667, 0.3333, 0.4739], ["Ga", 0.3333, 0.6667, 0.4739], ["Ga", 0.3333, 0.1667, 0.4739], ["Ga", 0.5, 0.5, 0.4739], ["Ga", 0.6667, 0.8333, 0.4739], ["Ga", 0.5, 0.0, 0.4739], ["Ga", 0.6667, 0.3333, 0.4739], ["Ga", 0.8333, 0.6667, 0.4739], ["Ga", 0.8333, 0.1667, 0.4739], ["N", 0.1667, 0.6667, 0.4606], ["N", 0.3333, 1.0, 0.4606], ["N", 0.1667, 0.1667, 0.4606], ["N", 0.3333, 0.5, 0.4606], ["N", 0.5, 0.8333, 0.4606], ["N", 0.5, 0.3333, 0.4606], ["N", 0.6667, 0.6667, 0.4606], ["N", 0.8333, 1.0, 0.4606], ["N", 0.6667, 0.1667, 0.4606], ["N", 0.8333, 0.5, 0.4606], ["N", 0.0, 0.8333, 0.4606], ["N", 1.0, 0.3333, 0.4606], ["Ga", 0.1667, 0.6667, 0.4201], ["Ga", 0.3333, 1.0, 0.4201], ["Ga", 0.1667, 0.1667, 0.4201], ["Ga", 0.3333, 0.5, 0.4201], ["Ga", 0.5, 0.8333, 0.4201], ["Ga", 0.5, 0.3333, 0.4201], ["Ga", 0.6667, 0.6667, 0.4201], ["Ga", 0.8333, 1.0, 0.4201], ["Ga", 0.6667, 0.1667, 0.4201], ["Ga", 0.8333, 0.5, 0.4201], ["Ga", 0.0, 0.8333, 0.4201], ["Ga", 1.0, 0.3333, 0.4201], ["N", 0.0, 0.5, 0.4068], ["N", 0.1667, 0.8333, 0.4068], ["N", 0.0, 0.0, 0.4068], ["N", 0.1667, 0.3333, 0.4068], ["N", 0.3333, 0.6667, 0.4068], ["N", 0.3333, 0.1667, 0.4068], ["N", 0.5, 0.5, 0.4068], ["N", 0.6667, 0.8333, 0.4068], ["N", 0.5, 0.0, 0.4068], ["N", 0.6667, 0.3333, 0.4068], ["N", 0.8333, 0.6667, 0.4068], ["N", 0.8333, 0.1667, 0.4068], ["Ga", 0.0, 0.5, 0.3662], ["Ga", 0.1667, 0.8333, 0.3662], ["Ga", 0.0, 0.0, 0.3662], ["Ga", 0.1667, 0.3333, 0.3662], ["Ga", 0.3333, 0.6667, 0.3662], ["Ga", 0.3333, 0.1667, 0.3662], ["Ga", 0.5, 0.5, 0.3662], ["Ga", 0.6667, 0.8333, 0.3662], ["Ga", 0.5, 0.0, 0.3662], ["Ga", 0.6667, 0.3333, 0.3662], ["Ga", 0.8333, 0.6667, 0.3662], ["Ga", 0.8333, 0.1667, 0.3662], ["N", 0.1667, 0.6667, 0.353], ["N", 0.3333, 1.0, 0.353], ["N", 0.1667, 0.1667, 0.353], ["N", 0.3333, 0.5, 0.353], ["N", 0.5, 0.8333, 0.353], ["N", 0.5, 0.3333, 0.353], ["N", 0.6667, 0.6667, 0.353], ["N", 0.8333, 1.0, 0.353], ["N", 0.6667, 0.1667, 0.353], ["N", 0.8333, 0.5, 0.353], ["N", 0.0, 0.8333, 0.353], ["N", 1.0, 0.3333, 0.353], ["H", 0.3333, 1.0, 0.3318], ["H", 0.1667, 0.1667, 0.3318], ["H", 0.3333, 0.5, 0.3318], ["H", 0.5, 0.8333, 0.3318], ["H", 0.6667, 0.6667, 0.3318], ["H", 0.6667, 0.1667, 0.3318], ["H", 0.8333, 0.5, 0.3318], ["H", 0.0, 0.8333, 0.3318], ["H", 1.0, 0.3333, 0.3318], ["Ga", 0.9978, 0.4956, 0.0005], ["Ga", 0.1627, 0.8271, 0.0027], ["Ga", 0.0001, 0.9984, 0.0001], ["Ga", 0.1622, 0.3296, 0.0004], ["Ga", 0.3291, 0.6623, 0.9975], ["Ga", 0.3304, 0.1618, 0.0002], ["Ga", 0.4958, 0.4948, 0.9992], ["Ga", 0.6685, 0.826, 0.9974], ["Ga", 0.4981, 0.9993, 0.9987], ["Ga", 0.6648, 0.3301, 0.9998], ["Ga", 0.8331, 0.663, 0.0017], ["Ga", 0.83, 0.1613, 0.0016], ["N", 0.1645, 0.661, 0.0138], ["N", 0.3317, 0.996, 0.0134], ["N", 0.1667, 0.1661, 0.0138], ["N", 0.331, 0.4975, 0.0126], ["N", 0.4999, 0.831, 0.0107], ["N", 0.4976, 0.33, 0.0129], ["N", 0.6625, 0.6584, 0.0133], ["N", 0.8303, 0.9943, 0.0131], ["N", 0.6627, 0.1625, 0.0135], ["N", 0.8316, 0.4944, 0.014], ["N", 0.9983, 0.8309, 0.0147], ["N", 0.9973, 0.3294, 0.0137], ["Ga", 0.1668, 0.6654, 0.0539], ["Ga", 0.3339, 0.0001, 0.0538], ["Ga", 0.1667, 0.1666, 0.0538], ["Ga", 0.3333, 0.5001, 0.0531], ["Ga", 0.5003, 0.833, 0.0522], ["Ga", 0.5, 0.3335, 0.0534], ["Ga", 0.6658, 0.6657, 0.0535], ["Ga", 0.8327, 0.9984, 0.0534], ["Ga", 0.6658, 0.1661, 0.0537], ["Ga", 0.8332, 0.4991, 0.0539], ["Ga", 0.9997, 0.8334, 0.0544], ["Ga", 0.0001, 0.333, 0.054], ["N", 0.0, 0.5, 0.0671], ["N", 0.1667, 0.8333, 0.0671], ["N", 0.0, 0.0, 0.0671], ["N", 0.1667, 0.3333, 0.0671], ["N", 0.3333, 0.6667, 0.0671], ["N", 0.3333, 0.1667, 0.0671], ["N", 0.5, 0.5, 0.0671], ["N", 0.6667, 0.8333, 0.0671], ["N", 0.5, 0.0, 0.0671], ["N", 0.6667, 0.3333, 0.0671], ["N", 0.8333, 0.6667, 0.0671], ["N", 0.8333, 0.1667, 0.0671], ["Ga", 0.0, 0.5, 0.1077], ["Ga", 0.1667, 0.8333, 0.1077], ["Ga", 0.0, 0.0, 0.1077], ["Ga", 0.1667, 0.3333, 0.1077], ["Ga", 0.3333, 0.6667, 0.1077], ["Ga", 0.3333, 0.1667, 0.1077], ["Ga", 0.5, 0.5, 0.1077], ["Ga", 0.6667, 0.8333, 0.1077], ["Ga", 0.5, 0.0, 0.1077], ["Ga", 0.6667, 0.3333, 0.1077], ["Ga", 0.8333, 0.6667, 0.1077], ["Ga", 0.8333, 0.1667, 0.1077], ["N", 0.1667, 0.6667, 0.1209], ["N", 0.3333, 1.0, 0.1209], ["N", 0.1667, 0.1667, 0.1209], ["N", 0.3333, 0.5, 0.1209], ["N", 0.5, 0.8333, 0.1209], ["N", 0.5, 0.3333, 0.1209], ["N", 0.6667, 0.6667, 0.1209], ["N", 0.8333, 1.0, 0.1209], ["N", 0.6667, 0.1667, 0.1209], ["N", 0.8333, 0.5, 0.1209], ["N", 0.0, 0.8333, 0.1209], ["N", 1.0, 0.3333, 0.1209], ["Ga", 0.1667, 0.6667, 0.1615], ["Ga", 0.3333, 1.0, 0.1615], ["Ga", 0.1667, 0.1667, 0.1615], ["Ga", 0.3333, 0.5, 0.1615], ["Ga", 0.5, 0.8333, 0.1615], ["Ga", 0.5, 0.3333, 0.1615], ["Ga", 0.6667, 0.6667, 0.1615], ["Ga", 0.8333, 1.0, 0.1615], ["Ga", 0.6667, 0.1667, 0.1615], ["Ga", 0.8333, 0.5, 0.1615], ["Ga", 0.0, 0.8333, 0.1615], ["Ga", 1.0, 0.3333, 0.1615], ["N", 0.0, 0.5, 0.1748], ["N", 0.1667, 0.8333, 0.1748], ["N", 0.0, 0.0, 0.1748], ["N", 0.1667, 0.3333, 0.1748], ["N", 0.3333, 0.6667, 0.1748], ["N", 0.3333, 0.1667, 0.1748], ["N", 0.5, 0.5, 0.1748], ["N", 0.6667, 0.8333, 0.1748], ["N", 0.5, 0.0, 0.1748], ["N", 0.6667, 0.3333, 0.1748], ["N", 0.8333, 0.6667, 0.1748], ["N", 0.8333, 0.1667, 0.1748], ["Ga", 0.0, 0.5, 0.2153], ["Ga", 0.1667, 0.8333, 0.2153], ["Ga", 0.0, 0.0, 0.2153], ["Ga", 0.1667, 0.3333, 0.2153], ["Ga", 0.3333, 0.6667, 0.2153], ["Ga", 0.3333, 0.1667, 0.2153], ["Ga", 0.5, 0.5, 0.2153], ["Ga", 0.6667, 0.8333, 0.2153], ["Ga", 0.5, 0.0, 0.2153], ["Ga", 0.6667, 0.3333, 0.2153], ["Ga", 0.8333, 0.6667, 0.2153], ["Ga", 0.8333, 0.1667, 0.2153], ["N", 0.1667, 0.6667, 0.2286], ["N", 0.3333, 1.0, 0.2286], ["N", 0.1667, 0.1667, 0.2286], ["N", 0.3333, 0.5, 0.2286], ["N", 0.5, 0.8333, 0.2286], ["N", 0.5, 0.3333, 0.2286], ["N", 0.6667, 0.6667, 0.2286], ["N", 0.8333, 1.0, 0.2286], ["N", 0.6667, 0.1667, 0.2286], ["N", 0.8333, 0.5, 0.2286], ["N", 0.0, 0.8333, 0.2286], ["N", 1.0, 0.3333, 0.2286], ["H", 0.3333, 1.0, 0.2497], ["H", 0.1667, 0.1667, 0.2497], ["H", 0.3333, 0.5, 0.2497], ["H", 0.5, 0.8333, 0.2497], ["H", 0.6667, 0.6667, 0.2497], ["H", 0.6667, 0.1667, 0.2497], ["H", 0.8333, 0.5, 0.2497], ["H", 0.0, 0.8333, 0.2497], ["H", 1.0, 0.3333, 0.2497], ["O", 0.9997, 0.4849, 0.9613], ["O", 0.6865, 0.3644, 0.6173], ["O", 0.8682, 0.2266, 0.7967], ["O", 0.871, 0.8597, 0.665], ["Ga", 0.8215, 0.4854, 0.9417], ["O", 0.2634, 0.7036, 0.6713], ["Ga", 0.5143, 0.9834, 0.6919], ["O", 0.8174, 0.3198, 0.9217], ["O", 0.249, 0.606, 0.8217], ["O", 0.8582, 0.6689, 0.6191], ["O", 0.7994, 0.6187, 0.7136], ["O", 0.4531, 0.0207, 0.7839], ["Ga", 0.9234, 0.3206, 0.7634], ["Ga", 0.6752, 0.1639, 0.9425], ["O", 0.5785, 0.7414, 0.9118], ["Ga", 0.0009, 0.8317, 0.6411], ["O", 0.9241, 0.4841, 0.77], ["Ga", 0.8309, 0.2999, 0.8295], ["O", 0.3194, 0.8332, 0.9207], ["O", 0.3835, 0.6652, 0.6186], ["O", 0.8668, 0.6594, 0.9646], ["O", 0.6883, 0.7955, 0.9612], ["O", 0.1668, 0.8228, 0.9638], ["O", 0.0361, 0.9078, 0.7154], ["Ga", 0.3126, 0.3104, 0.9466], ["O", 0.2513, 0.2402, 0.7006], ["O", 0.8982, 0.8622, 0.9155], ["Ga", 0.3141, 0.9857, 0.9442], ["O", 0.1551, 0.2539, 0.8074], ["O", 0.8971, 0.3921, 0.6633], ["Ga", 0.1358, 0.8856, 0.7453], ["Ga", 0.2504, 0.394, 0.7796], ["O", 0.6275, 0.9515, 0.8209], ["O", 0.293, 0.0487, 0.7264], ["Ga", 0.6726, 0.4334, 0.7029], ["Ga", 0.6093, 0.6381, 0.9391], ["O", 0.3822, 0.1713, 0.6216], ["O", 0.9247, 0.4942, 0.8253], ["O", 0.6471, 0.22, 0.8347], ["O", 0.7083, 0.5606, 0.9197], ["O", 0.9839, 0.9767, 0.6195], ["O", 0.9259, 0.1628, 0.6658], ["O", 0.4115, 0.4918, 0.7982], ["O", 0.9315, 0.0058, 0.7709], ["O", 0.1435, 0.4747, 0.7703], ["Ga", 0.8404, 0.5089, 0.6382], ["Ga", 0.8566, 0.999, 0.6417], ["O", 0.3502, 0.932, 0.8322], ["O", 0.373, 0.5193, 0.672], ["Ga", 0.184, 0.0436, 0.695], ["O", 0.23, 0.7977, 0.7619], ["O", 0.6792, 0.3329, 0.9619], ["O", 0.0684, 0.0656, 0.8654], ["O", 0.8565, 0.1547, 0.617], ["Ga", 0.6009, 0.8399, 0.852], ["Sn", 0.0939, 0.0769, 0.907], ["Ga", 0.7783, 0.0168, 0.7326], ["O", 0.6829, 0.8729, 0.621], ["O", 0.9249, 0.2123, 0.7347], ["O", 0.4698, 0.456, 0.6198], ["O", 0.4604, 0.9584, 0.6195], ["Ga", 0.765, 0.9306, 0.912], ["Ga", 0.3617, 0.2377, 0.7318], ["O", 0.2229, 0.3931, 0.8586], ["O", 0.9402, 0.1211, 0.9152], ["Ga", 0.5242, 0.6868, 0.7939], ["Ga", 0.0597, 0.2076, 0.8425], ["Ga", 0.3383, 0.4956, 0.6349], ["Ga", 0.9738, 0.315, 0.6359], ["Ga", 0.535, 0.0536, 0.8196], ["O", 0.132, 0.6363, 0.8694], ["O", 0.9818, 0.6417, 0.9209], ["O", 0.6931, 0.0888, 0.7062], ["Ga", 0.5113, 0.8374, 0.6345], ["O", 0.1641, 0.9546, 0.9208], ["O", 0.5397, 0.8448, 0.6721], ["O", 0.3319, 0.1618, 0.9616], ["O", 0.9549, 0.7405, 0.7599], ["O", 0.964, 0.6586, 0.6634], ["Ga", 0.2518, 0.6535, 0.7451], ["O", 0.1674, 0.8551, 0.6196], ["O", 0.9212, 0.7427, 0.8658], ["O", 0.0901, 0.6365, 0.7224], ["O", 0.8997, 0.7886, 0.8179], ["O", 0.4426, 0.0652, 0.6713], ["O", 0.151, 0.3137, 0.9615], ["Ga", 0.8646, 0.6893, 0.9006], ["Ga", 0.1128, 0.1127, 0.7819], ["Ga", 0.2644, 0.9015, 0.7964], ["O", 0.5368, 0.3693, 0.7289], ["O", 0.0846, 0.408, 0.6938], ["O", 0.4182, 0.7303, 0.7712], ["Ga", 0.9071, 0.9031, 0.849], ["O", 0.4441, 0.8128, 0.8707], ["O", 0.6819, 0.0152, 0.7636], ["Ga", 0.0024, 0.8336, 0.9481], ["O", 0.7607, 0.8932, 0.8716], ["O", 0.0204, 0.9911, 0.9635], ["O", 0.6479, 0.4257, 0.6655], ["O", 0.824, 0.1656, 0.9634], ["Ga", 0.9566, 0.6717, 0.8344], ["O", 0.1192, 0.7379, 0.8135], ["O", 0.433, 0.8569, 0.7217], ["O", 0.4949, 0.0382, 0.96], ["O", 0.1612, 0.3629, 0.6221], ["O", 0.5258, 0.6701, 0.8341], ["O", 0.98, 0.4761, 0.6179], ["O", 0.7035, 0.8007, 0.7864], ["Ga", 0.8726, 0.8146, 0.7807], ["Sn", 0.8719, 0.2621, 0.6959], ["Ga", 0.2792, 0.7541, 0.8479], ["O", 0.1667, 0.9767, 0.6612], ["Ga", 0.3462, 0.5167, 0.8339], ["O", 0.9122, 0.0414, 0.8254], ["Ga", 0.5289, 0.3363, 0.6364], ["O", 0.3081, 0.648, 0.9602], ["O", 0.4728, 0.4782, 0.9594], ["O", 0.3273, 0.5676, 0.7219], ["Ga", 0.3997, 0.6915, 0.6911], ["Ga", 0.4901, 0.9145, 0.7586], ["O", 0.6441, 0.0068, 0.9174], ["O", 0.1174, 0.4658, 0.9128], ["Sn", 0.9835, 0.3001, 0.9374], ["O", 0.9607, 0.2987, 0.855], ["Ga", 0.3243, 0.9955, 0.6405], ["Ga", 0.7867, 0.0147, 0.7959], ["Sn", 0.0708, 0.5838, 0.6819], ["Ga", 0.4793, 0.8381, 0.9096], ["Ga", 0.08, 0.5633, 0.7993], ["Ga", 0.8521, 0.8011, 0.7015], ["O", 0.1694, 0.9849, 0.781], ["O", 0.7464, 0.8527, 0.7211], ["O", 0.8164, 0.395, 0.7163], ["O", 0.2589, 0.2629, 0.9115], ["Ga", 0.9097, 0.5772, 0.7382], ["Sn", 0.1613, 0.6478, 0.9365], ["Ga", 0.1037, 0.4596, 0.8736], ["Ga", 0.245, 0.4017, 0.6987], ["O", 0.2416, 0.2561, 0.7572]]}, "structure_after_r2scan": {"lattice_angstrom": [[9.567, 5.524, 0.0], [-9.567, 5.524, 0.0], [0.0, 0.0, 48.244]], "sites_fractional": [["Ga", 0.0016, 0.5018, 0.5805], ["Ga", 0.1682, 0.8369, 0.5822], ["Ga", 0.0018, 1.0, 0.5818], ["Ga", 0.1651, 0.3358, 0.5827], ["Ga", 0.3394, 0.67, 0.5809], ["Ga", 0.3405, 0.1702, 0.5829], ["Ga", 0.5013, 0.4988, 0.5815], ["Ga", 0.6743, 0.8405, 0.5825], ["Ga", 0.4982, 0.0003, 0.5818], ["Ga", 0.6742, 0.3388, 0.5799], ["Ga", 0.8386, 0.67, 0.5814], ["Ga", 0.8356, 0.1652, 0.5799], ["N", 0.1719, 0.6703, 0.5692], ["N", 0.3349, 0.0034, 0.5682], ["N", 0.1718, 0.171, 0.5704], ["N", 0.3342, 0.4997, 0.5687], ["N", 0.5054, 0.8369, 0.5684], ["N", 0.5035, 0.3351, 0.568], ["N", 0.6676, 0.6688, 0.5698], ["N", 0.8373, 0.0003, 0.5671], ["N", 0.6671, 0.1665, 0.5688], ["N", 0.8379, 0.5047, 0.5668], ["N", 0.0033, 0.8358, 0.5676], ["N", 0.0025, 0.3348, 0.5675], ["Ga", 0.1674, 0.6676, 0.5282], ["Ga", 0.3333, 0.0005, 0.528], ["Ga", 0.1675, 0.1673, 0.5288], ["Ga", 0.333, 0.4994, 0.528], ["Ga", 0.5013, 0.8342, 0.528], ["Ga", 0.4999, 0.3331, 0.5277], ["Ga", 0.667, 0.6673, 0.5285], ["Ga", 0.8338, 0.9994, 0.5274], ["Ga", 0.6663, 0.1662, 0.528], ["Ga", 0.8341, 0.501, 0.5272], ["Ga", 0.0005, 0.8336, 0.5278], ["Ga", 0.0008, 0.3337, 0.5275], ["N", 0.0, 0.5, 0.5145], ["N", 0.1667, 0.8333, 0.5145], ["N", 0.0, 0.0, 0.5145], ["N", 0.1667, 0.3333, 0.5145], ["N", 0.3333, 0.6667, 0.5145], ["N", 0.3333, 0.1667, 0.5145], ["N", 0.5, 0.5, 0.5145], ["N", 0.6667, 0.8333, 0.5145], ["N", 0.5, 0.0, 0.5145], ["N", 0.6667, 0.3333, 0.5145], ["N", 0.8333, 0.6667, 0.5145], ["N", 0.8333, 0.1667, 0.5145], ["Ga", 0.0, 0.5, 0.4739], ["Ga", 0.1667, 0.8333, 0.4739], ["Ga", 0.0, 0.0, 0.4739], ["Ga", 0.1667, 0.3333, 0.4739], ["Ga", 0.3333, 0.6667, 0.4739], ["Ga", 0.3333, 0.1667, 0.4739], ["Ga", 0.5, 0.5, 0.4739], ["Ga", 0.6667, 0.8333, 0.4739], ["Ga", 0.5, 0.0, 0.4739], ["Ga", 0.6667, 0.3333, 0.4739], ["Ga", 0.8333, 0.6667, 0.4739], ["Ga", 0.8333, 0.1667, 0.4739], ["N", 0.1667, 0.6667, 0.4606], ["N", 0.3333, 1.0, 0.4606], ["N", 0.1667, 0.1667, 0.4606], ["N", 0.3333, 0.5, 0.4606], ["N", 0.5, 0.8333, 0.4606], ["N", 0.5, 0.3333, 0.4606], ["N", 0.6667, 0.6667, 0.4606], ["N", 0.8333, 1.0, 0.4606], ["N", 0.6667, 0.1667, 0.4606], ["N", 0.8333, 0.5, 0.4606], ["N", 0.0, 0.8333, 0.4606], ["N", 1.0, 0.3333, 0.4606], ["Ga", 0.1667, 0.6667, 0.4201], ["Ga", 0.3333, 1.0, 0.4201], ["Ga", 0.1667, 0.1667, 0.4201], ["Ga", 0.3333, 0.5, 0.4201], ["Ga", 0.5, 0.8333, 0.4201], ["Ga", 0.5, 0.3333, 0.4201], ["Ga", 0.6667, 0.6667, 0.4201], ["Ga", 0.8333, 1.0, 0.4201], ["Ga", 0.6667, 0.1667, 0.4201], ["Ga", 0.8333, 0.5, 0.4201], ["Ga", 0.0, 0.8333, 0.4201], ["Ga", 1.0, 0.3333, 0.4201], ["N", 0.0, 0.5, 0.4068], ["N", 0.1667, 0.8333, 0.4068], ["N", 0.0, 0.0, 0.4068], ["N", 0.1667, 0.3333, 0.4068], ["N", 0.3333, 0.6667, 0.4068], ["N", 0.3333, 0.1667, 0.4068], ["N", 0.5, 0.5, 0.4068], ["N", 0.6667, 0.8333, 0.4068], ["N", 0.5, 0.0, 0.4068], ["N", 0.6667, 0.3333, 0.4068], ["N", 0.8333, 0.6667, 0.4068], ["N", 0.8333, 0.1667, 0.4068], ["Ga", 0.0, 0.5, 0.3662], ["Ga", 0.1667, 0.8333, 0.3662], ["Ga", 0.0, 0.0, 0.3662], ["Ga", 0.1667, 0.3333, 0.3662], ["Ga", 0.3333, 0.6667, 0.3662], ["Ga", 0.3333, 0.1667, 0.3662], ["Ga", 0.5, 0.5, 0.3662], ["Ga", 0.6667, 0.8333, 0.3662], ["Ga", 0.5, 0.0, 0.3662], ["Ga", 0.6667, 0.3333, 0.3662], ["Ga", 0.8333, 0.6667, 0.3662], ["Ga", 0.8333, 0.1667, 0.3662], ["N", 0.1667, 0.6667, 0.353], ["N", 0.3333, 1.0, 0.353], ["N", 0.1667, 0.1667, 0.353], ["N", 0.3333, 0.5, 0.353], ["N", 0.5, 0.8333, 0.353], ["N", 0.5, 0.3333, 0.353], ["N", 0.6667, 0.6667, 0.353], ["N", 0.8333, 1.0, 0.353], ["N", 0.6667, 0.1667, 0.353], ["N", 0.8333, 0.5, 0.353], ["N", 0.0, 0.8333, 0.353], ["N", 1.0, 0.3333, 0.353], ["H", 0.3333, 1.0, 0.3318], ["H", 0.1667, 0.1667, 0.3318], ["H", 0.3333, 0.5, 0.3318], ["H", 0.5, 0.8333, 0.3318], ["H", 0.6667, 0.6667, 0.3318], ["H", 0.6667, 0.1667, 0.3318], ["H", 0.8333, 0.5, 0.3318], ["H", 0.0, 0.8333, 0.3318], ["H", 1.0, 0.3333, 0.3318], ["Ga", 0.9974, 0.4973, 0.0007], ["Ga", 0.1622, 0.8285, 0.0028], ["Ga", 1.0, 0.9999, 0.0], ["Ga", 0.1616, 0.3311, 0.0005], ["Ga", 0.3288, 0.6639, 0.9975], ["Ga", 0.3303, 0.1638, 0.0002], ["Ga", 0.4954, 0.4965, 0.9992], ["Ga", 0.668, 0.8274, 0.9976], ["Ga", 0.4976, 0.001, 0.9987], ["Ga", 0.6644, 0.332, 1.0], ["Ga", 0.8325, 0.6641, 0.0018], ["Ga", 0.8294, 0.1627, 0.0016], ["N", 0.1643, 0.6625, 0.0137], ["N", 0.3312, 0.9976, 0.0132], ["N", 0.1663, 0.1675, 0.0137], ["N", 0.3306, 0.4989, 0.0125], ["N", 0.4994, 0.8326, 0.0106], ["N", 0.4974, 0.3317, 0.0128], ["N", 0.6621, 0.6597, 0.0132], ["N", 0.8303, 0.9959, 0.013], ["N", 0.6623, 0.164, 0.0134], ["N", 0.8316, 0.4959, 0.014], ["N", 0.998, 0.8322, 0.0146], ["N", 0.9969, 0.3309, 0.0136], ["Ga", 0.1668, 0.6657, 0.0539], ["Ga", 0.3339, 0.0003, 0.0539], ["Ga", 0.1666, 0.1668, 0.0538], ["Ga", 0.3333, 0.5002, 0.0532], ["Ga", 0.5002, 0.8332, 0.0523], ["Ga", 0.4999, 0.3337, 0.0535], ["Ga", 0.6656, 0.6657, 0.0536], ["Ga", 0.8327, 0.9986, 0.0534], ["Ga", 0.6657, 0.1662, 0.0538], ["Ga", 0.8332, 0.4993, 0.0541], ["Ga", 0.9996, 0.8336, 0.0544], ["Ga", 1.0, 0.3332, 0.054], ["N", 0.0, 0.5, 0.0671], ["N", 0.1667, 0.8333, 0.0671], ["N", 0.0, 0.0, 0.0671], ["N", 0.1667, 0.3333, 0.0671], ["N", 0.3333, 0.6667, 0.0671], ["N", 0.3333, 0.1667, 0.0671], ["N", 0.5, 0.5, 0.0671], ["N", 0.6667, 0.8333, 0.0671], ["N", 0.5, 0.0, 0.0671], ["N", 0.6667, 0.3333, 0.0671], ["N", 0.8333, 0.6667, 0.0671], ["N", 0.8333, 0.1667, 0.0671], ["Ga", 0.0, 0.5, 0.1077], ["Ga", 0.1667, 0.8333, 0.1077], ["Ga", 0.0, 0.0, 0.1077], ["Ga", 0.1667, 0.3333, 0.1077], ["Ga", 0.3333, 0.6667, 0.1077], ["Ga", 0.3333, 0.1667, 0.1077], ["Ga", 0.5, 0.5, 0.1077], ["Ga", 0.6667, 0.8333, 0.1077], ["Ga", 0.5, 0.0, 0.1077], ["Ga", 0.6667, 0.3333, 0.1077], ["Ga", 0.8333, 0.6667, 0.1077], ["Ga", 0.8333, 0.1667, 0.1077], ["N", 0.1667, 0.6667, 0.1209], ["N", 0.3333, 1.0, 0.1209], ["N", 0.1667, 0.1667, 0.1209], ["N", 0.3333, 0.5, 0.1209], ["N", 0.5, 0.8333, 0.1209], ["N", 0.5, 0.3333, 0.1209], ["N", 0.6667, 0.6667, 0.1209], ["N", 0.8333, 1.0, 0.1209], ["N", 0.6667, 0.1667, 0.1209], ["N", 0.8333, 0.5, 0.1209], ["N", 0.0, 0.8333, 0.1209], ["N", 1.0, 0.3333, 0.1209], ["Ga", 0.1667, 0.6667, 0.1615], ["Ga", 0.3333, 1.0, 0.1615], ["Ga", 0.1667, 0.1667, 0.1615], ["Ga", 0.3333, 0.5, 0.1615], ["Ga", 0.5, 0.8333, 0.1615], ["Ga", 0.5, 0.3333, 0.1615], ["Ga", 0.6667, 0.6667, 0.1615], ["Ga", 0.8333, 1.0, 0.1615], ["Ga", 0.6667, 0.1667, 0.1615], ["Ga", 0.8333, 0.5, 0.1615], ["Ga", 0.0, 0.8333, 0.1615], ["Ga", 1.0, 0.3333, 0.1615], ["N", 0.0, 0.5, 0.1748], ["N", 0.1667, 0.8333, 0.1748], ["N", 0.0, 0.0, 0.1748], ["N", 0.1667, 0.3333, 0.1748], ["N", 0.3333, 0.6667, 0.1748], ["N", 0.3333, 0.1667, 0.1748], ["N", 0.5, 0.5, 0.1748], ["N", 0.6667, 0.8333, 0.1748], ["N", 0.5, 0.0, 0.1748], ["N", 0.6667, 0.3333, 0.1748], ["N", 0.8333, 0.6667, 0.1748], ["N", 0.8333, 0.1667, 0.1748], ["Ga", 0.0, 0.5, 0.2153], ["Ga", 0.1667, 0.8333, 0.2153], ["Ga", 0.0, 0.0, 0.2153], ["Ga", 0.1667, 0.3333, 0.2153], ["Ga", 0.3333, 0.6667, 0.2153], ["Ga", 0.3333, 0.1667, 0.2153], ["Ga", 0.5, 0.5, 0.2153], ["Ga", 0.6667, 0.8333, 0.2153], ["Ga", 0.5, 0.0, 0.2153], ["Ga", 0.6667, 0.3333, 0.2153], ["Ga", 0.8333, 0.6667, 0.2153], ["Ga", 0.8333, 0.1667, 0.2153], ["N", 0.1667, 0.6667, 0.2286], ["N", 0.3333, 1.0, 0.2286], ["N", 0.1667, 0.1667, 0.2286], ["N", 0.3333, 0.5, 0.2286], ["N", 0.5, 0.8333, 0.2286], ["N", 0.5, 0.3333, 0.2286], ["N", 0.6667, 0.6667, 0.2286], ["N", 0.8333, 1.0, 0.2286], ["N", 0.6667, 0.1667, 0.2286], ["N", 0.8333, 0.5, 0.2286], ["N", 0.0, 0.8333, 0.2286], ["N", 1.0, 0.3333, 0.2286], ["H", 0.3333, 1.0, 0.2497], ["H", 0.1667, 0.1667, 0.2497], ["H", 0.3333, 0.5, 0.2497], ["H", 0.5, 0.8333, 0.2497], ["H", 0.6667, 0.6667, 0.2497], ["H", 0.6667, 0.1667, 0.2497], ["H", 0.8333, 0.5, 0.2497], ["H", 0.0, 0.8333, 0.2497], ["H", 1.0, 0.3333, 0.2497], ["O", 0.9991, 0.49, 0.9613], ["O", 0.6853, 0.3695, 0.6175], ["O", 0.8656, 0.2401, 0.797], ["O", 0.871, 0.8684, 0.665], ["Ga", 0.8186, 0.4905, 0.9417], ["O", 0.2616, 0.7139, 0.6719], ["Ga", 0.5154, 0.9933, 0.692], ["O", 0.8163, 0.3257, 0.9217], ["O", 0.247, 0.6183, 0.8227], ["O", 0.8599, 0.6736, 0.6189], ["O", 0.7989, 0.6312, 0.7136], ["O", 0.4504, 0.032, 0.7848], ["Ga", 0.9208, 0.3347, 0.7639], ["Ga", 0.6737, 0.1701, 0.9427], ["O", 0.5765, 0.7468, 0.9119], ["Ga", 0.0012, 0.838, 0.6412], ["O", 0.9221, 0.498, 0.7704], ["Ga", 0.8287, 0.3111, 0.8302], ["O", 0.3179, 0.8382, 0.9209], ["O", 0.3829, 0.6699, 0.6189], ["O", 0.8635, 0.6616, 0.9646], ["O", 0.6862, 0.7983, 0.9611], ["O", 0.1648, 0.8259, 0.9636], ["O", 0.0383, 0.9199, 0.7152], ["Ga", 0.3114, 0.3146, 0.9466], ["O", 0.2522, 0.2515, 0.7007], ["O", 0.8963, 0.8665, 0.9153], ["Ga", 0.3122, 0.9901, 0.9442], ["O", 0.1519, 0.2656, 0.8076], ["O", 0.8954, 0.3989, 0.6634], ["Ga", 0.1353, 0.8991, 0.7455], ["Ga", 0.2483, 0.4063, 0.7801], ["O", 0.6245, 0.9633, 0.8214], ["O", 0.2941, 0.062, 0.7268], ["Ga", 0.6738, 0.4461, 0.7029], ["Ga", 0.6071, 0.6423, 0.9389], ["O", 0.3825, 0.1758, 0.6215], ["O", 0.9217, 0.5049, 0.8257], ["O", 0.6448, 0.2306, 0.8354], ["O", 0.7059, 0.5648, 0.9193], ["O", 0.9827, 0.98, 0.6193], ["O", 0.9254, 0.1708, 0.6662], ["O", 0.4093, 0.5051, 0.7986], ["O", 0.9292, 0.0202, 0.771], ["O", 0.1418, 0.4876, 0.771], ["Ga", 0.8402, 0.5141, 0.6383], ["Ga", 0.8582, 0.007, 0.6415], ["O", 0.3459, 0.942, 0.833], ["O", 0.3706, 0.5292, 0.6725], ["Ga", 0.1877, 0.0547, 0.6948], ["O", 0.2295, 0.8117, 0.7621], ["O", 0.6776, 0.3373, 0.9619], ["O", 0.0668, 0.0749, 0.8656], ["O", 0.8598, 0.1599, 0.6171], ["Ga", 0.6004, 0.8529, 0.8525], ["Sn", 0.0925, 0.0822, 0.9073], ["Ga", 0.7782, 0.0293, 0.7335], ["O", 0.6827, 0.8787, 0.621], ["O", 0.9229, 0.2258, 0.7354], ["O", 0.4688, 0.46, 0.6201], ["O", 0.4615, 0.9643, 0.6198], ["Ga", 0.7644, 0.9367, 0.9124], ["Ga", 0.3616, 0.2507, 0.7321], ["O", 0.2217, 0.4033, 0.8587], ["O", 0.94, 0.1274, 0.9155], ["Ga", 0.5219, 0.7005, 0.7945], ["Ga", 0.0584, 0.2187, 0.8429], ["Ga", 0.3384, 0.5008, 0.6352], ["Ga", 0.9743, 0.3207, 0.6362], ["Ga", 0.5304, 0.0642, 0.8205], ["O", 0.1346, 0.6472, 0.871], ["O", 0.9808, 0.65, 0.921], ["O", 0.6938, 0.0997, 0.7062], ["Ga", 0.5116, 0.8428, 0.6346], ["O", 0.1642, 0.9604, 0.9204], ["O", 0.5385, 0.8531, 0.6723], ["O", 0.3299, 0.1653, 0.9615], ["O", 0.9526, 0.7547, 0.7596], ["O", 0.9632, 0.6657, 0.6635], ["Ga", 0.2507, 0.6658, 0.7457], ["O", 0.1678, 0.8602, 0.6197], ["O", 0.9148, 0.7487, 0.8654], ["O", 0.0896, 0.6481, 0.723], ["O", 0.898, 0.8033, 0.8175], ["O", 0.4428, 0.0741, 0.6713], ["O", 0.1501, 0.3182, 0.9615], ["Ga", 0.8622, 0.6941, 0.9003], ["Ga", 0.1113, 0.1258, 0.7818], ["Ga", 0.2604, 0.9128, 0.797], ["O", 0.5372, 0.3818, 0.7287], ["O", 0.0837, 0.4177, 0.6944], ["O", 0.4157, 0.7434, 0.7718], ["Ga", 0.9051, 0.9145, 0.8491], ["O", 0.4453, 0.8273, 0.8715], ["O", 0.6792, 0.0277, 0.764], ["Ga", 0.9999, 0.8349, 0.9479], ["O", 0.7598, 0.9035, 0.872], ["O", 0.0187, 0.9925, 0.9632], ["O", 0.6471, 0.4332, 0.6656], ["O", 0.8231, 0.1722, 0.9635], ["Ga", 0.9493, 0.682, 0.8334], ["O", 0.1143, 0.7483, 0.8134], ["O", 0.4338, 0.8697, 0.722], ["O", 0.4932, 0.0426, 0.96], ["O", 0.1617, 0.3689, 0.6222], ["O", 0.5241, 0.6832, 0.8346], ["O", 0.9777, 0.4784, 0.6178], ["O", 0.7009, 0.8136, 0.7866], ["Ga", 0.8698, 0.8287, 0.7803], ["Sn", 0.8722, 0.272, 0.6962], ["Ga", 0.2793, 0.7662, 0.8493], ["O", 0.1678, 0.9842, 0.6613], ["Ga", 0.3455, 0.5288, 0.8344], ["O", 0.9091, 0.0539, 0.8259], ["Ga", 0.5284, 0.3407, 0.6367], ["O", 0.3065, 0.6519, 0.9601], ["O", 0.4717, 0.4818, 0.9592], ["O", 0.325, 0.579, 0.7225], ["Ga", 0.3983, 0.7014, 0.6915], ["Ga", 0.4872, 0.9277, 0.759], ["O", 0.6439, 0.0131, 0.9178], ["O", 0.1164, 0.472, 0.913], ["Sn", 0.9825, 0.3065, 0.9377], ["O", 0.9594, 0.31, 0.8555], ["Ga", 0.3242, 0.0013, 0.6405], ["Ga", 0.784, 0.0285, 0.7963], ["Sn", 0.0694, 0.5929, 0.6826], ["Ga", 0.4789, 0.8448, 0.9104], ["Ga", 0.0789, 0.5746, 0.8001], ["Ga", 0.8536, 0.8142, 0.7016], ["O", 0.1682, 0.9984, 0.7812], ["O", 0.7504, 0.8673, 0.7215], ["O", 0.8178, 0.4079, 0.7162], ["O", 0.2578, 0.268, 0.9114], ["Ga", 0.909, 0.5909, 0.7386], ["Sn", 0.16, 0.6534, 0.9367], ["Ga", 0.1032, 0.4694, 0.874], ["Ga", 0.2447, 0.4127, 0.6994], ["O", 0.2412, 0.27, 0.7574]]}, "definitions": "The barrier for holes is the channel's valence edge less the insulator's, and that for electrons is the insulator's conduction edge less the channel's. By our own rule, the glass's valence edge passes over one filled level for every 20 anions, which in oxides usually puts it 0.2 to 0.7 eV under the highest, and with nitrogen can put it further. Its conduction edge passes over up to as many empty levels that are spread over fewer than ten atoms.", "run_times": ["r²SCAN and HSE06 on the channel's crystal (4 atoms): 11 s on 16 vCPUs (Intel Xeon).", "melt, quench and vibrations of the glass with PET-MAD, 6 runs (125 atoms): 1,411 to 2,891 s each on 4 vCPUs (AMD EPYC, Intel Xeon).", "r²SCAN relaxation of the glass in the DFT code, 6 runs (125 atoms): 175 to 700 s each on 16 vCPUs (Intel Xeon).", "levels of the glass in the DFT code, once with HSE06 and twice with dielectric-dependent PBE0, 6 runs (125 atoms): 685 to 1,066 s each on 16 vCPUs (Intel Xeon).", "melt and quench of the insulator on the channel with PET-MAD, 10 runs (307 atoms): 1,466 to 2,590 s each on 16 vCPUs (AMD EPYC).", "r²SCAN relaxation of the stack in the DFT code, 10 runs (397 atoms): 302 to 937 s each on 16 vCPUs (AMD EPYC, Intel Xeon)."]}